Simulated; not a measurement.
{"formula": "TlPt2Se3", "space_group": "P-3m1", "property": "core-level binding energy in X-ray photoemission", "of": {"line": "Tl 4f7/2"}, "method": {"name": "HSE06 without the valence electrons' spin–orbit coupling, with a core electron taken out of one atom in a supercell of 48 atoms, and the valence electrons relaxed (ΔSCF)", "program": "dft", "known_error": "In our tests without moments, this calculation in HSE06 put 15 measured lines of elements past Ti too low by 0.4 to 2.8 eV, so only differences between one element's crystals should be set against measurements."}, "notes": ["The hole leaves the supercell charged. The DFT code adds 0.12 eV for its periodic images, with the electrons' permittivity of 13.8 to 16.9 that it gives in r²SCAN.", "Counted from the valence band's top, an energy tells as much of that top as of the atom's charge, and a spectrum that is counted from the Fermi level would lie higher.", "The energies are the calculation's own, with no measured line to set their scale. In the supercell, the DFT code's search for a lower state of the electrons was off. Satellites, vibrations and surfaces are left out."], "caution": "The crystal's structure or ground state is in some doubt; see the notes after the results.", "structure": {"cell": {"a": 7.465, "c": 6.019}, "sites": [["Tl", "2d", "1/3", "2/3", 0.3448], ["Pt", "1a", 0, 0, 0], ["Pt", "3e", 0.5, 0, 0], ["Se", "6i", 0.1695, 0.8305, 0.7916]], "relaxed_in": "r²SCAN", "starting_structure": "a calculated one from the Materials Project"}, "values": {"binding_energy_from_the_valence_band_top_eV": 116.46, "counted_from": "the valence band's top"}, "ground_state": {"method": "r²SCAN", "program": "dft", "energy_above_hull_meV_per_atom": 0, "magnetic_order": "none"}, "notes_on_the_results": {"notes": ["The same calculation in plain r²SCAN gives 117.68 eV. Part of that difference is the core's own, and alike in all of the element's crystals.", "The remaining notes are on the crystal's structure and ground state.", "Without spin–orbit coupling, a narrow gap in r²SCAN of a compound of Sb, Te, Hg or Tl can be too wide as well as too narrow."]}, "run_times": {"this_property": ["HSE06 single point (12 atoms, 36 k-points): 22 s on 16 vCPUs (AMD EPYC).", "r²SCAN DFPT permittivity and Born charges with their ground state (12 atoms, 150 k-points, 288-point k-mesh for the density and further k-points of its own for the field's response): 98 s on 16 vCPUs (AMD EPYC).", "pydefect, image-charge correction: 2 s on 4 vCPUs (AMD EPYC).", "HSE06 ΔSCF core-level binding energy from a ground state and a spin-polarised core-hole run (48 atoms, 9 k-points): 67 min on 32 vCPUs (AMD EPYC).", "r²SCAN single point (12 atoms, 36 k-points): 12 s on 4 vCPUs (AMD EPYC).", "r²SCAN ΔSCF core-level binding energy from a ground state and a spin-polarised core-hole run (48 atoms, 9 k-points): 2.4 min on 16 vCPUs (AMD EPYC).", "Together these used 37 vCPU-hours."]}}